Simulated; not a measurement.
{"formula": "Tm2S3", "space_group": "P2_1/m", "property": "band gap", "method": {"name": "HSE06, without phonons or spin–orbit coupling", "program": "our DFT code", "known_error": "In our tests on six semiconductors with 4f electrons in the core, HSE06's gap was narrower than the measured one, mostly an edge of absorption, by 0.35 eV on average and by up to 0.6."}, "notes": ["Real 4f levels can lie within the gap, and absorb light below it.", "The remaining notes are on the crystal's structure and ground state.", "Tm is calculated as trivalent, with its 4f electrons held in the core, so their moment and levels are left out. Its PAW file is pslibrary's, regenerated with an added f projector that was set by agreement with VASP.", "Tm's empty 4f level may really lie below the conduction band, and narrow the gap."], "caution": "The crystal's structure or ground state is in some doubt; see the notes after the results.", "structure": {"cell": {"a": 10.024, "b": 3.952, "c": 17.429, "beta": 98.64}, "sites": [["Tm", "2e", 0.0128, 0.25, 0.1002], ["Tm", "2e", 0.3112, 0.25, 0.4796], ["Tm", "2e", 0.3124, 0.25, 0.7792], ["Tm", "2e", 0.3759, 0.25, 0.0703], ["Tm", "2e", 0.6699, 0.25, 0.7181], ["Tm", "2e", 0.9516, 0.25, 0.3853], ["S", "2e", 0.1332, 0.25, 0.9693], ["S", "2e", 0.1815, 0.25, 0.319], ["S", "2e", 0.2308, 0.25, 0.6275], ["S", "2e", 0.4475, 0.25, 0.9246], ["S", "2e", 0.4927, 0.25, 0.2323], ["S", "2e", 0.5483, 0.25, 0.576], ["S", "2e", 0.7901, 0.25, 0.8676], ["S", "2e", 0.8624, 0.25, 0.217], ["S", "2e", 0.8843, 0.25, 0.532]], "relaxed_in": "r²SCAN", "starting_structure": "a calculated one from the Materials Project"}, "values": {"band_gap_eV": 2.3, "gap_type": "direct", "valence_top_at": "Γ", "conduction_bottom_at": "Γ", "least_direct_gap_eV": 2.3}, "measured": ["Measured on Tm2S3 (cubic): band gap 2.43 eV."], "ground_state": {"method": "r²SCAN", "program": "our DFT code", "energy_above_hull_meV_per_atom": 13, "band_gap_eV": 1.81, "magnetic_order_without_4f_moments": "none"}, "notes_on_the_results": {"notes": ["The remaining notes are on the crystal's structure and ground state.", "The crystal lies 13 meV per atom above another structure of this formula, a measured one (COD 1537163) in space group Ia-3."]}, "run_times": {"this_property": ["Our DFT code, HSE06 single point with band energies (30 atoms, 18 k-points, bands at 3 k-points): 5.2 min on 32 vCPUs (Intel Xeon)."]}}